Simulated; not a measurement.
{"formula": "CdZn2S3", "space_group": "Cc", "property": "point defect", "of": {"defect": "Cr on Zn's site", "site": ["Zn", "4a", 0.0017, 0.2547, 0.5038]}, "method": {"name": "r²SCAN supercell at one k-point, searched from several starting structures in PBEsol, corrected for its size, and set against HSE06's band edges", "program": "VASP 6.6.1, with our DFT code for the band edges and the permittivity, and pydefect 0.10.1 for the correction", "known_error": "Twenty-nine levels of Ti to Cu, nearly all in tetrahedral semiconductors, were 0.2 eV from measured ones on average, but both in gaps of over 3.5 eV were 0.8 too high; formation energies were 0.5 eV off for Schottky and Frenkel pairs, nearly all in halides, and a like calculation of neutral oxygen vacancies was 0.8 eV off."}, "notes": ["The remaining notes are on the crystal's structure and ground state.", "The gap in r²SCAN is typically 20 to 30% too narrow, by our tests."], "caution": "Some of these results are doubtful; see the notes after them.", "structure": {"cell": {"a": 6.787, "b": 11.804, "c": 6.76, "beta": 109.08}, "sites": [["Cd", "4a", 0, 0.0869, 0], ["Zn", "4a", 0.0004, 0.417, 0.0028], ["Zn", "4a", 0.0017, 0.2547, 0.5038], ["S", "4a", 0.1053, 0.4185, 0.3696], ["S", "4a", 0.1357, 0.2625, 0.8717], ["S", "4a", 0.1386, 0.0947, 0.3946]], "relaxed_in": "r²SCAN", "starting_structure": "a calculated one from the Alexandria database"}, "values": {"host_band_gap_eV": 2.82, "stable_charges": [2, 1, 0, -1], "transition_levels": [{"charges": "+2/+1", "above_valence_band_eV": 0.33, "below_conduction_band_eV": 2.49}, {"charges": "+1/0", "above_valence_band_eV": 1.16, "below_conduction_band_eV": 1.66}, {"charges": "0/-1", "above_valence_band_eV": 2.61, "below_conduction_band_eV": 0.21}], "formation_energy_with_fermi_level_at_valence_band_top_eV": {"+2": -0.59, "+1": -0.27, "0": 0.89, "-1": 3.5}, "formation_energy_with_fermi_level_in_mid_gap_eV": 0.89, "growth_for_these_energies": {"favours_the_defect": "most", "chemical_potentials_from_elements_at_0_K_eV": {"Cr": -0.34, "Zn": -0.34}, "in_equilibrium_with": ["the phases into which the crystal would decompose, in its place", "elemental Cd", "solid CdS from the Materials Project", "solid ZnS from the Materials Project", "solid ZnCr₂S₄ from the Materials Project"]}, "unpaired_electrons": {"+2": 2, "+1": 3, "0": 4, "-1": 5}, "capture_of_a_carrier": {"charge_before": 1, "captures": "electron", "zero_phonon_line_eV": 1.66, "relaxation_energy_eV": 0.41, "mean_phonon_energy_meV": 32, "huang_rhys_factor": 12.8, "classical_barrier_to_nonradiative_capture_eV": 0.94, "emission_peak_if_radiative_eV": 1.25, "emission_width_at_300_K_eV": 0.36}}, "ground_state": {"method": "r²SCAN", "program": "our DFT code", "energy_above_hull_meV_per_atom": 10, "magnetic_order": "none"}, "notes_on_the_results": {"notes": ["Charges from +4 to −2 were calculated, in a supercell of 48 atoms whose images lie 10.3 Å apart. There, at one mean-value k-point, away from Γ, VASP relaxed 37 defect structures with PBEsol, and then, with r²SCAN, the best at each charge that the defect held. A relaxation stops, often at its first step in the second functional, once it is predicted to gain under 4 meV more in the first or 8 meV in the second, and that gain is counted. One that runs out of steps may have up to 50 meV left. The size correction (after Kumagai and Oba) uses a static permittivity of 8.8 to 8.9 by axis. Of two sites it is on the one that is lowest at a charge of +4, by 0.01 eV in PBEsol. Its other charges were started only there, and on another site its levels may differ.", "Aligned by the mean electrostatic potential, HSE06's valence-band top lies 0.44 eV below r²SCAN's, and its conduction-band bottom 0.20 eV above r²SCAN's, whose gap is 2.19 eV with the supercell's settings. Unless it is said below, a deep level stays put while those edges move, so its depth changes by that edge's shift.", "At a charge of +2, with two unpaired electrons and 85% of the atoms' spin on one Cr, it has 4 S at 2.23 Å, where Zn had 4 S at 2.33 to 2.36 Å. At a charge of +1, with three unpaired electrons and 91% of the atoms' spin on one Cr, it has 4 S at 2.30 to 2.33 Å, where Zn had 4 S at 2.33 to 2.36 Å. At a charge of 0, with four unpaired electrons and 95% of the atoms' spin on one Cr, it has 4 S at 2.39 to 2.41 Å, where Zn had 4 S at 2.33 to 2.36 Å. At a charge of −1, with five unpaired electrons and 94% of the atoms' spin on one Cr, it has 4 S at 2.44 Å, where Zn had 4 S at 2.33 to 2.36 Å.", "These energies put the crystal 10 meV per atom above its competing phases of other formulas, which is within the functional's error, so it is taken as level with them, which narrows the chemical potentials' range or fixes them.", "At a charge of +1 the defect can capture an electron from the conduction-band bottom, which frees 1.66 eV. The atoms then move, by 2.8 amu^½ Å in mass-weighted distance, and give 0.41 eV to phonons, so the emission peaks at 1.25 eV. Of that relaxation, 0.13 eV is the correction for the cell's size, mostly for the ions' polarisation beyond it. The motion and its forces are only those within the cell. By the forces that set off that motion, the phonons' mean energy is 32 meV, and so the Huang–Rhys factor is 13. That makes the band 0.27 eV wide at half its height in the cold, and 0.36 eV at 300 K. The two states' parabolas cross 0.94 eV up, which is the classical barrier to capture without light. Any error in HSE06's gap passes into these energies. Stiff modes rule the phonons' mean energy, so the Huang–Rhys factor is a lower bound. This isn't the light of a transition within Cr's own d or f shells, which wasn't calculated. In our tests in GaN, this method's emission peaks were 0.15 to 0.9 eV too low.", "At a charge of +2 at least one starting structure didn't settle, or rearranged the whole cell, and is left out. Where Cr has a partly filled d or f shell, its levels are less sure, since r²SCAN misplaces such a shell.", "With the Fermi level at the valence-band top, the formation energy is 1.33 eV at a charge of +4 and 10.31 eV at −2. By these runs those charges are never stable, and in a larger cell the defect may not keep them.", "With the Fermi level less than 0.30 eV above the valence-band top its energy is below zero, so it would form until it had pushed the Fermi level back.", "The level (+2/+1) lies inside r²SCAN's own valence band, and would leave the gap if it moved with that edge to HSE06's. Only the nearest neighbours are listed, so longer bonds may be left out. HSE06 often makes so wide a gap too narrow, by a few tenths of an eV or, in the widest, by over 2 eV, so levels may lie further from one edge or both than is given, and one just inside the true gap may be missed. The edges' error also passes into the formation energies of charged states, and of those with a shallow or localised carrier."]}, "run_times": {"this_property": ["Our DFT code, r²SCAN single point (12 atoms, 36 k-points): 7 s on 4 vCPUs (AMD EPYC 9R45).", "Our DFT code, HSE06 single point (12 atoms, 36 k-points): 59 s on 16 vCPUs (AMD EPYC).", "Our DFT code, r²SCAN single point with band energies (12 atoms, 80 k-points, bands at 4 k-points): 21 s on 4 vCPUs (AMD EPYC).", "Our DFT code, r²SCAN DFPT Γ-point phonons, permittivity and Born charges with their ground state (12 atoms, 4×4×4 k-mesh, further k-points of its own for the field's response): 87 s on 16 vCPUs (AMD EPYC).", "pydefect, finite-size charge corrections, 39 runs: 2 to 3 s each on 4 vCPUs (AMD EPYC), summing to 96 s.", "Its runs, timed or not, include those on the perfect crystal, and any on an element, but not those behind its hull of competing phases."]}}